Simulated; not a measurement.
{"series": "Added Cl atoms in amorphous In–Zn oxide (In:Zn = 1:5)", "what_changes": "the site", "about": "These values are gathered from the members' own records, and the series may have further members that aren't given here. A pair of members is compared in the methods that have both. The methods disagree on it if two put it in opposite orders, each by more than any stated margin, and it's otherwise too close to tell if one is within that margin. Signs are counted likewise. A percentage is null where the mean size is within the margin. Agreement between methods doesn't show that they're right.", "quantities": [{"quantity": "the formation energy at charge −1, in eV", "methods_and_checks": ["Plane-wave PAW DFT in our DFT code, in periodic amorphous cells of about 72 metal atoms that a learned potential quenched and r²SCAN relaxed. r²SCAN found the structures, and the hybrids are single points there. DD-PBE0 has 1/ε∞ of exact exchange, and HISS is a double range-separated hybrid. Each site is an O that was chosen at random, apart from its cell's others. \"HSE06, relaxed\" is no single point, but has each structure converged again in HSE06. At each charge DFT relaxed starting structures about the site. Where a first round of those gave a form of the wanted sort, with an even number of electrons, a learned potential proposed more. The lowest form of that sort was taken, which needn't be the lowest in the cell. Where hops were searched, it then settled, step by step, into any lower minimum that it reaches with its charge kept, either over less than 0.2 eV or, if that minimum is no hop away, by a way no higher than its lowest hop. The film wasn't annealed about it. Only the ion Cl⁻ was searched, between the film's atoms or in the place of an O that it pushes out. The first starts lay within about 3.5 Å of the chosen O, and were followed wherever they relaxed to. A formation energy has the Fermi level at the same method's conduction edge, counts Cl from ½Cl₂ at rest, and has Kumagai and Oba's correction for a charge's images. A site that has no such form, as one that traps nothing, has no value. At 30 sites of ten such defects in three compositions, r²SCAN's search was repeated with up to twice the starts and other random shakes. Of their 55 forms, 51 kept their energy within 0.05 eV. The other four differed by 0.3 to 0.5 eV (20 to 35% of r²SCAN's mean gap), two each way, so a search can miss a lower form. In cells four times as large, relaxed again in r²SCAN at the lower cutoff and with no new search, 55 formation energies moved by 0.13 eV, and 39 levels by 0.12 (root mean squares; both about 9% of that gap). Those of charged added O, of two holes and of two trapped electrons moved by up to 0.5. At the same structures, 16 r²SCAN levels differed in VASP by 0.04 eV, and 47 formation energies by 0.08 (root mean squares; 3 and 6% of that gap). No energy or level of this defect in an amorphous film was compared with a measurement, so those and their trends with composition are unchecked. In crystals, the enthalpies of making ZnCl₂, GaCl₃ and InCl₃ from their metals' oxides and Cl₂, with O₂ given off, were compared with measured ones, at 298 K and with r²SCAN's harmonic modes. HSE06's were 0.06 eV off for each Cl (a root mean square; 25% of these small enthalpies), within our bar of 0.2 eV, r²SCAN's 28%, DD-PBE0's 24% and HISS's 9%. HSE06's changes between metals were off by 12% of the measured changes, within our bar of 50%. None has dispersion, which would lower these open crystals, so errors may cancel there. HSE06's gap of amorphous InGaZnO₄ is 21% under measured ones, and DD-PBE0's and HISS's are 8 to 9% over."], "members": [{"member": "cell 1, site 141", "note": "Its own metals are InZn.", "r²SCAN": -1.39, "HSE06": -1.28, "DD-PBE0": -1.62, "HISS": -1.93, "HSE06, relaxed": -1.3}, {"member": "cell 2, site 143", "note": "Its own metals are Zn3.", "r²SCAN": -0.58, "HSE06": -0.49, "DD-PBE0": -0.83, "HISS": -1.16, "HSE06, relaxed": -0.5}, {"member": "cell 3, site 128", "note": "Its own metals are Zn3.", "r²SCAN": -0.65, "HSE06": -0.54, "DD-PBE0": -0.88, "HISS": -1.15, "HSE06, relaxed": -0.55}, {"member": "cell 4, site 113", "note": "Its own metals are InZn3. A form of it settled lower while its hops were searched.", "r²SCAN": -0.35, "HSE06": -0.19, "DD-PBE0": -0.53, "HISS": -0.76, "HSE06, relaxed": -0.21}, {"member": "cell 5, site 147", "note": "Its own metals are InZn3.", "r²SCAN": -0.97, "HSE06": -0.86, "DD-PBE0": -1.21, "HISS": -1.62, "HSE06, relaxed": -0.87}, {"member": "cell 6, site 120", "note": "Its own metals are InZn3.", "r²SCAN": -0.55, "HSE06": -0.51, "DD-PBE0": -0.85, "HISS": -1.29, "HSE06, relaxed": -0.53}], "agreement": {"margin": 0.05, "all methods": {"on_each_member's_sign": {"agree": 6, "disagree": 0}, "on_each_pair's_order": {"agree": 12, "disagree": 1, "too_close_to_tell": 2}}, "HSE06 against r²SCAN": {"on_each_member's_sign": {"agree": 6, "disagree": 0}, "on_each_pair's_order": {"agree": 12, "disagree": 0, "too_close_to_tell": 3}, "mean_difference": 0.103, "mean_absolute_difference_as_percent_of_the_mean_size": 13.8, "mean_absolute_difference_in_changes_between_members_as_percent_of_their_mean_size": 10.1}, "DD-PBE0 against r²SCAN": {"on_each_member's_sign": {"agree": 6, "disagree": 0}, "on_each_pair's_order": {"agree": 12, "disagree": 0, "too_close_to_tell": 3}, "mean_difference": -0.238, "mean_absolute_difference_as_percent_of_the_mean_size": 31.8, "mean_absolute_difference_in_changes_between_members_as_percent_of_their_mean_size": 10.3}, "HISS against r²SCAN": {"on_each_member's_sign": {"agree": 6, "disagree": 0}, "on_each_pair's_order": {"agree": 12, "disagree": 1, "too_close_to_tell": 2}, "mean_difference": -0.57, "mean_absolute_difference_as_percent_of_the_mean_size": 76.2, "mean_absolute_difference_in_changes_between_members_as_percent_of_their_mean_size": 32.8}, "HSE06, relaxed against r²SCAN": {"on_each_member's_sign": {"agree": 6, "disagree": 0}, "on_each_pair's_order": {"agree": 12, "disagree": 0, "too_close_to_tell": 3}, "mean_difference": 0.0883, "mean_absolute_difference_as_percent_of_the_mean_size": 11.8, "mean_absolute_difference_in_changes_between_members_as_percent_of_their_mean_size": 10.3}}}, {"quantity": "the barrier of the lowest hop found at charge −1 (Cl moves to another place), in eV", "methods_and_checks": ["Plane-wave PAW DFT in our DFT code, in periodic amorphous cells of about 72 metal atoms that a learned potential quenched and r²SCAN relaxed. r²SCAN found the structures, and the hybrids are single points there. DD-PBE0 has 1/ε∞ of exact exchange, and HISS is a double range-separated hybrid. Each site is an O that was chosen at random, apart from its cell's others. \"HSE06, relaxed\" is no single point, but has each structure converged again in HSE06. At each charge DFT relaxed starting structures about the site. Where a first round of those gave a form of the wanted sort, with an even number of electrons, a learned potential proposed more. The lowest form of that sort was taken, which needn't be the lowest in the cell. Where hops were searched, it then settled, step by step, into any lower minimum that it reaches with its charge kept, either over less than 0.2 eV or, if that minimum is no hop away, by a way no higher than its lowest hop. The film wasn't annealed about it. Only the ion Cl⁻ was searched, between the film's atoms or in the place of an O that it pushes out. The first starts lay within about 3.5 Å of the chosen O, and were followed wherever they relaxed to. A hop moves the defect by over 1.5 Å, or changes which anions are bonded to each other. It keeps its charge all the way, and in r²SCAN has a barrier back of at least 0.15 eV. Ways on which the charge leaves for a band weren't aimed at, and don't count. A move of under 2.5 Å counts only if the ion both loses a metal and gains one. Changing places with an O was hardly searched. A hop may only cross the void that it's in, and leaving that can take several times as much, so the lowest doesn't show how mobile it is. A hop's barrier is r²SCAN's highest saddle over the start, with no zero-point energy or correction for images. Where it has several, those within 0.1 eV of that one were tested too, and some lower ones, as where its prefactor is large. Its rate adds the waiting time over any of them that lengthens the wait by a quarter or more in some method. An untested one may still be the slowest. A rate is along that one way, and counts no time in any minimum but the start. A hop's end may fall further. A single hop may be undone, so these aren't the activation energies of diffusion. A hop is a site's lowest of its sort in r²SCAN, even where the defect would sooner ionise. A site has no value where none of that sort was converged, and may have none where its search suggests a lower one, so those that have one needn't be typical. Nor has it one in a method in which the hop is shallow, with a filled level at its start or a counted saddle over the conduction edge or within 0.3 eV of it. Of a site's hops that end with the same sort of bonds among anions, only the lowest counts, and none does where a lower way was left unjoined. At 14 sites of seven such defects in two compositions, r²SCAN's search was repeated with about twice the starts and paths. Two, of F and Cl in an O's place, found lower starts and hadn't ended. Of the others' 14 lowest barriers, eight stayed within 0.05 eV, and six fell, by 3 to 23%, so a lower hop is often missed. Converged again in cells four times as large, in r²SCAN at the lower cutoff, 13 barriers moved by 0.06 eV (root mean square; 4% of their mean), and one of them by about 20%. Another, which moves 26 atoms, didn't converge there. At the same structures, 94 r²SCAN barriers, none of them O₂'s, differed in VASP by 0.05 eV (root mean square; 4% of their mean), and the oxide ion's by 9%. Against the RPA at the same structures, 131 barriers of F, Cl, N₂ and the oxide ion differed by 8% in r²SCAN, 4% in HSE06, 5% in DD-PBE0 and 14% in HISS (root mean squares, over their mean of 1.3 eV). These defects' prefactors weren't tested, and nor was the harmonic approximation. We know of no measured barrier or rate that is surely this defect's, so these values are unchecked."], "members": [{"member": "cell 1, site 141", "note": "Its own metals are InZn.", "r²SCAN": 1.49, "HSE06": 1.59, "DD-PBE0": 1.6, "HISS": 1.82, "HSE06, relaxed": 1.59}, {"member": "cell 2, site 143", "note": "Its own metals are Zn3.", "r²SCAN": 1.77, "HSE06": 1.8, "DD-PBE0": 1.81, "HISS": 1.86, "HSE06, relaxed": 1.8}, {"member": "cell 4, site 113", "note": "Its own metals are InZn3.", "r²SCAN": 0.87, "HSE06": 0.84, "DD-PBE0": 0.83, "HISS": 0.67, "HSE06, relaxed": 0.83}, {"member": "cell 5, site 147", "note": "Its own metals are InZn3.", "r²SCAN": 1.32, "HSE06": 1.45, "DD-PBE0": 1.46, "HISS": 1.62, "HSE06, relaxed": 1.45}, {"member": "cell 6, site 120", "note": "Its own metals are InZn3.", "r²SCAN": 1.34, "HSE06": 1.45, "DD-PBE0": 1.46, "HISS": 1.79, "HSE06, relaxed": 1.45}], "agreement": {"margin": 0.05, "all methods": {"on_each_member's_sign": {"agree": 5, "disagree": 0}, "on_each_pair's_order": {"agree": 7, "disagree": 0, "too_close_to_tell": 3}}, "HSE06 against r²SCAN": {"on_each_member's_sign": {"agree": 5, "disagree": 0}, "on_each_pair's_order": {"agree": 9, "disagree": 0, "too_close_to_tell": 1}, "mean_difference": 0.068, "mean_absolute_difference_as_percent_of_the_mean_size": 5.9, "mean_absolute_difference_in_changes_between_members_as_percent_of_their_mean_size": 20.3}, "DD-PBE0 against r²SCAN": {"on_each_member's_sign": {"agree": 5, "disagree": 0}, "on_each_pair's_order": {"agree": 9, "disagree": 0, "too_close_to_tell": 1}, "mean_difference": 0.074, "mean_absolute_difference_as_percent_of_the_mean_size": 6.6, "mean_absolute_difference_in_changes_between_members_as_percent_of_their_mean_size": 22.3}, "HISS against r²SCAN": {"on_each_member's_sign": {"agree": 5, "disagree": 0}, "on_each_pair's_order": {"agree": 7, "disagree": 0, "too_close_to_tell": 3}, "mean_difference": 0.194, "mean_absolute_difference_as_percent_of_the_mean_size": 20.2, "mean_absolute_difference_in_changes_between_members_as_percent_of_their_mean_size": 78.2}, "HSE06, relaxed against r²SCAN": {"on_each_member's_sign": {"agree": 5, "disagree": 0}, "on_each_pair's_order": {"agree": 9, "disagree": 0, "too_close_to_tell": 1}, "mean_difference": 0.066, "mean_absolute_difference_as_percent_of_the_mean_size": 6.0, "mean_absolute_difference_in_changes_between_members_as_percent_of_their_mean_size": 21.3}}}]}